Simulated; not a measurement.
{"formula": "Ba2SrCa7", "space_group": "Cmmm", "property": "relaxed structure and formation energy", "method": {"name": "r²SCAN", "program": "dft", "known_error": "On alloys and other crystals with few anions or none in our tests, it missed measured formation enthalpies by 0.05 eV per atom and volumes by 1.5% on average. Its competing phases and elements may have used any of our builds. Put on one zero, their energies agreed within 0.13 meV per atom in nine of ten, but about one magnetic run in fifty ended in another state."}, "notes": ["A learned potential took the relaxation's first steps, and DFT finished it. No distortion of lower symmetry was looked for, except any that an order of spins or orbitals brings, so the crystal may be unstable against one.", "The hull is built from a list of measured and predicted phases of these elements, in the same method. Most of those were relaxed by a learned potential and then loosely by DFT, which in a few left the potential's cell as it was.", "The states at the Fermi level are averaged over about 0.1 eV.", "A label such as Ca1 counts that element's sites, in the structure's order.", "The formation energy is relative to bcc Ba, fcc Sr (ferromagnetic in r²SCAN, unlike the real metal; the moments lower that metal by about 8 meV per Sr atom) and fcc Ca.", "Our list of phases has no other structure of this formula, so none was compared."], "caution": "Some of these results are doubtful; see the notes after them.", "structure": {"cell": {"a": 7.511, "b": 33.719, "c": 3.926}, "sites": [["Ba", "4i", 0, 0.207, 0], ["Sr", "2c", 0.5, 0, 0.5], ["Ca", "2a", 0, 0, 0], ["Ca", "4j", 0, 0.3183, 0.5], ["Ca", "8p", 0.249, 0.4029, 0]], "relaxed_in": "r²SCAN", "before_relaxation": {"source": "a calculated one from the Alexandria database", "space_group": "Cmmm", "cell": {"a": 7.375, "b": 33.35, "c": 3.919}, "sites": [["Ba", "4i", 0, 0.208, 0], ["Sr", "2c", 0.5, 0, 0.5], ["Ca", "2a", 0, 0, 0], ["Ca", "4j", 0, 0.3177, 0.5], ["Ca", "8p", 0.2486, 0.4026, 0]]}}, "values": {"formation_energy_eV_per_atom": 0.072, "energy_above_hull_meV_per_atom": 78, "cohesive_energy_eV_per_atom": 1.97, "band_gap_eV": 0.0, "states_at_fermi_level_per_eV_per_atom": 0.74, "unenhanced_sommerfeld_coefficient_mJ_per_K2_per_mol_of_atoms": 1.74, "density_g_per_cm3": 2.15, "volume_Å3_per_atom": 49.72, "magnetic_order": "ferromagnetic", "kind_of_order_is_decided_in_this_method": false, "net_moment_μB_per_formula_unit": 0.2, "dimensions_of_bonding": 3, "is_polar": false, "nearest_neighbours_Å": {"Ca–Ca": 3.74, "Ba–Ba": 3.93, "Sr–Sr": 3.93}, "neighbours": {"Ba": "4 Ba (2 at 3.93 and 2 at 4.74 Å) and 8 Ca (2 at 4.16, 2 at 4.23 and 4 at 4.32 Å)", "Sr": "2 Sr at 3.93 Å and 12 Ca (4 at 4.24 and 8 at 4.25 Å)", "Ca1": "6 Ca (4 at 3.78 and 2 at 3.93 Å) and 4 Sr at 4.24 Å", "Ca2": "6 Ca (2 at 3.93 and 4 at 3.94 Å) and 6 Ba (2 at 4.23 and 4 at 4.32 Å)", "Ca3": "7 Ca at 3.74 to 3.94 Å, 1 Ba at 4.16 Å and 2 Sr at 4.25 Å"}, "lowest_mixture_of_other_formulas": [{"formula": "Ca", "share_of_atoms": 0.665}, {"formula": "Ba13Sr2", "space_group": "P-1", "share_of_atoms": 0.231, "formation_energy_eV_per_atom": -0.022, "structure_is_from": "Alexandria"}, {"formula": "Sr2Ca", "space_group": "P-3m1", "share_of_atoms": 0.104, "formation_energy_eV_per_atom": -0.01, "structure_is_from": "our own calculations"}], "energy_above_that_mixture_meV_per_atom": 78}, "notes_on_the_results": {"notes": ["A rougher run with slight opposed spins ended close enough in energy to parallel spins that those may not be the lowest, so the kind of order isn't decided.", "DFT often gives a metal weak moments that the real one lacks, so this one's may not be real.", "In its magnetic order, a distortion shifts atoms by up to 0.02 Å, which is averaged out in the structure that is given."]}, "run_times": {"relaxation_and_ground_state": ["The learned potential PET-MAD, first guess at the structure, which DFT may not use (10 atoms): 13 s on 4 vCPUs (AMD EPYC).", "r²SCAN single point, 4 runs (10 atoms): from 16 s (80 k-points, light settings) to 3.0 min (80 k-points, spin-polarised, light settings) on 4 vCPUs (AMD EPYC), summing to 5.0 min.", "r²SCAN single point, 15 runs (spin-polarised, light settings): from 23 s (10 atoms, 100 k-points) to 8.9 min (40 atoms, 80 k-points) on 16 vCPUs, summing to 19 min.", "r²SCAN relaxation, 7 runs (spin-polarised): from 39 s (10 atoms, 96 k-points, 5 steps) to 1.7 min (20 atoms, 90 k-points, 2 steps) on 16 vCPUs (AMD EPYC), summing to 9.5 min.", "r²SCAN single point with band energies (10 atoms, 180 k-points, bands at 122 k-points, spin-polarised): 2.1 min on 16 vCPUs (AMD EPYC).", "Together these used 8.5 vCPU-hours."]}}